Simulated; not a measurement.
{"formula": "Sr2CaIrO6", "space_group": "I4/m", "property": "altermagnetism and spin splitting", "method": {"name": "r²SCAN", "program": "dft", "known_error": "Its classing of a given order agreed with a second analysis for all 137 antiferromagnets in our tests, so it is as sure as the calculated order and structure."}, "notes": ["These values belong to the calculated collinear order, which may well not be the real one, and another order would have others.", "The values leave out spin–orbit coupling.", "The remaining notes are on the crystal's structure and ground state.", "The magnetic orders were compared without spin–orbit coupling, which is strong on Ir, and can change which is lowest.", "r²SCAN can choose the wrong magnetic order, or give one to a crystal that really has none."], "caution": "The crystal's structure or ground state is in some doubt; see the notes after the results.", "values": {"is_altermagnet": false, "largest_spin_moment_within_a_sphere_μB": 1.17}, "measured": ["Measured on Sr2CaIrO6 (P21/c): ordered moment 1.33 μB (for Ir, by neutron diffraction).", "Measured on Sr2CaIrO6 (P21/c): ordered moment 1.33 μB (powder, for Ir, neutron diffraction)."], "structure": {"cell": {"a": 5.744, "c": 8.324}, "sites": [["Sr", "4d", 0, 0.5, 0.25], ["Ca", "2a", 0, 0, 0], ["Ir", "2b", 0, 0, 0.5], ["O", "4e", 0, 0, 0.2684], ["O", "8h", 0.2105, 0.3319, 0]], "relaxed_in": "r²SCAN", "starting_structure": "a calculated one from the Open Quantum Materials Database"}, "ground_state": {"method": "r²SCAN", "program": "dft", "energy_above_hull_meV_per_atom": 13, "magnetic_order": "antiferromagnetic"}, "notes_on_the_results": {"notes": ["In the calculated order, spins are parallel out to 5.74 Å, and opposed in all of the Ir–Ir pairs at 5.82 Å and in none at 8.12 Å. The real crystal's pattern can be another.", "It isn't an altermagnet, since a translation takes one spin's atoms to the other's, which makes the two spins' bands the same at every k-point. None of the orders that were searched is one.", "The remaining notes are on the crystal's structure and ground state.", "The crystal lies 13 meV per atom above another structure of this formula, one from the Materials Project in space group P2_1/c.", "Without a U, the gap in r²SCAN of a compound with moments on an open d shell can be several times too narrow."]}}